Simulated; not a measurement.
{"formula": "Y4Sb2TeSe", "space_group": "P2/m", "property": "Mössbauer parameters", "of": {"nucleus": "121Sb"}, "method": {"name": "r²SCAN+rVV10", "program": "dft", "known_error": "In our tests its isomer shifts missed 16 measured ones by 0.5 mm/s on average, and its quadrupole couplings missed 83 measured ones of various elements, three of them Sb's, by 10% in the median."}, "notes": ["The parameters are for atoms at rest. Velocities are for the γ ray of 37.13 keV. The coupling is eQVzz, for the ground level's tabulated quadrupole moment Q of −543 mb (Stone, IAEA, INDC(NDS)-0833, 2021). A site's number counts its element's sites in the structure's order.", "The isomer shift is against InSb, from the density at the nucleus by a straight line that is fitted to the measured shifts of 16 sites. In our tests that line put InSb itself at +0.47 mm/s, and not at zero. How well it ranks similar crystals hasn't been tested.", "Spin–orbit coupling is left out, which can move the gradients at and beside Sb and Te. In our tests it moved some heavy elements' by next to nothing, and Bi's in Bi₂Se₃ by over half."], "values": {"sites": {"Sb1": {"isomer_shift_mm_per_s": 1.7, "quadrupole_coupling_mm_per_s": -0.71, "Vzz_1e21_V_per_m2": 1.61, "asymmetry": 0.12, "Vzz_axis": "at 52° to its shortest bond (to Y)"}, "Sb2": {"isomer_shift_mm_per_s": 1.7, "quadrupole_coupling_mm_per_s": -0.87, "Vzz_1e21_V_per_m2": 1.99, "asymmetry": 0.25, "Vzz_axis": "at 53° to its shortest bond (to Y)"}}, "mean_isomer_shift_mm_per_s": 1.7}, "structure": {"cell": {"a": 7.408, "b": 4.299, "c": 7.448, "beta": 109.47}, "sites": [["Y", "2m", 0.2464, 0, 0.7404], ["Y", "2n", 0.2523, 0.5, 0.2585], ["Sb", "1a", 0, 0, 0], ["Sb", "1f", 0, 0.5, 0.5], ["Te", "1e", 0.5, 0.5, 0], ["Se", "1g", 0.5, 0, 0.5]], "relaxed_in": "r²SCAN+rVV10", "starting_structure": "a calculated one from the Alexandria database"}, "ground_state": {"method": "r²SCAN+rVV10", "program": "dft", "energy_above_hull_meV_per_atom": 26, "magnetic_order": "none"}, "notes_on_the_results": {"notes": ["By Löwdin's projections, Sb1's valence shell holds 1.51 s and 4.02 p electrons, of which the p orbital along the axis of Vzz holds 1.35 electrons, and the two across it 1.34 each on average; Sb2's valence shell holds 1.48 s and 3.99 p electrons, of which the p orbital along the axis of Vzz holds 1.34 electrons, and the two across it 1.33 each on average. These counts move charge from anions to cations, so they compare only between sites with like neighbours, and to about 0.03 electron. In our tests an imbalance of under 0.2 electron followed the gradient poorly. In a few test crystals an s electron was worth about −19 mm/s of shift, and a p electron +1."]}, "run_times": {"this_property": ["r²SCAN+rVV10 single point with electric field gradients, 2 runs (8 atoms): 22 s (864 k-points) and 38 s (1,760 k-points) on 16 vCPUs (AMD EPYC).", "r²SCAN+rVV10 single point (8 atoms, 384 k-points): 18 s on 16 vCPUs (AMD EPYC).", "Together these used 21 vCPU-minutes."]}}